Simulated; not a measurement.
{"formula": "Mg2CuZn", "space_group": "Cmcm", "property": "electric field gradients and quadrupole couplings", "method": {"name": "r²SCAN", "program": "dft", "known_error": "In our tests on 74 crystals, 83 quadrupole couplings of various elements lay typically 10% from the measured ones, and within 25% four times in five, though small ones can be far off."}, "notes": ["The gradients are for atoms at rest. Vzz is the tensor's principal value of largest size. A coupling is the size of eQVzz/h, for the isotope's tabulated quadrupole moment Q (Stone, IAEA, INDC(NDS)-0833, 2021)."], "caution": "Some of these results are doubtful; see the notes after them.", "values": {"sites": {"Mg": {"Vzz_1e21_V_per_m2": -0.88, "asymmetry": 0.73, "isotope": "25Mg", "quadrupole_coupling_size_MHz": 4.25, "highest_NQR_line_MHz": 1.18}, "Cu": {"Vzz_1e21_V_per_m2": -1.09, "asymmetry": 0.23, "Vzz_axis": "along b", "isotope": "63Cu", "quadrupole_coupling_size_MHz": 5.81, "highest_NQR_line_MHz": 2.93}, "Zn": {"Vzz_1e21_V_per_m2": 5.63, "asymmetry": 0.92, "isotope": "67Zn", "quadrupole_coupling_size_MHz": 16.6, "highest_NQR_line_MHz": 4.45}}}, "structure": {"cell": {"a": 8.124, "b": 6.636, "c": 4.902}, "sites": [["Mg", "8g", 0.1844, 0.3487, 0.25], ["Cu", "4c", 0, 0.6758, 0.25], ["Zn", "4a", 0, 0, 0]], "relaxed_in": "r²SCAN", "starting_structure": "a calculated one from the Alexandria database"}, "ground_state": {"method": "r²SCAN", "program": "dft", "energy_above_hull_meV_per_atom": 23, "magnetic_order": "none"}, "notes_on_the_results": {"notes": ["By Löwdin's projections, Cu's d orbitals hold 9.85 electrons, and dxy + dx²−y² − (dxz + dyz)/2 − dz² is +0.01, with z along the axis of Vzz. These counts move charge from anions to cations, so they compare only between sites with like neighbours, and to about 0.03 electron. A positive imbalance makes Vzz more positive, but uneven p orbitals, which aren't counted, often outweigh it.", "At Mg and Zn, a coarser mesh of k-points may change the gradient by up to a quarter, or by 0.04 × 10²¹ V/m² where it is small.", "Where the asymmetry is near 1, Vzz's sign and axis say little."]}, "run_times": {"this_property": ["r²SCAN single point with electric field gradients, 2 runs (8 atoms): 12 s (1,408 k-points) and 25 s (3,042 k-points) on 16 vCPUs (AMD EPYC).", "r²SCAN single point (8 atoms, 640 k-points): 29 s on 4 vCPUs (AMD EPYC).", "Together these used 12 vCPU-minutes."]}}